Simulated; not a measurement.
{"formula": "Mg2CdS3", "space_group": "Fdd2", "property": "barrier to an ion's migration", "of": {"ion": "Mg", "charge": 2, "mechanism": "vacancy", "path": "the easiest"}, "method": {"name": "HSE06 in a supercell, on paths from nudged elastic bands in the learned potential PET-MAD", "program": "The DFT code, with UPET 0.3.1 and ASE 3.30 for the paths", "known_error": "In our tests on 21 barriers of charged defects in insulators, nearly all of them vacancies, HSE06 missed the measured one by 0.16 eV on average and was too low in 17, where r²SCAN missed by 0.13 eV."}, "notes": ["The barrier is the least energy, above the lowest form of one isolated vacancy, at which the hops that were found join into an endless path. The energy to make the vacancy, its binding to other defects, and zero-point motion are left out.", "The supercell has 72 atoms and repeats every 11.5 Å, with the crystal's lattice held. The vacancy is made by removing Mg²⁺, against a uniform background charge, so no polaron goes with it. The lattice is r²SCAN's, and HSE06's own could give another barrier. The potential has no notion of charge, so its own energies may be those of another charge.", "The potential's own figures and the size corrections come from structures that the learned potential PET-MAD relaxed and DFT didn't. The potential was trained on r²SCAN, and has no notion of charge.", "Each energy has its own size correction, for the strain between the defect and its periodic copies, which the potential finds in a cell of 288 atoms. By a sum over point charges, the charge's interaction with its copies makes the barrier too high by about 0.5 eV divided by the static permittivity, which wasn't calculated.", "HSE06 samples the supercell's whole zone with one special k-point.", "An element's sites are numbered in the order in which the structure lists them.", "The search follows a limited number of forms and hops, and can miss a lower path.", "Fixed settings of the search for hops, unless a run says otherwise: BFGS relaxes the defect's forms to 0.015 eV/Å or for 150 steps, whichever comes first. Each hop is first relaxed halfway along, in up to 5 of the roomiest ways past the atoms in between. Only hops that may bear on a barrier, and a few more, get a band, by one of those ways. Another way gets one only if its middle lies below that band's top, so a lower way can be missed. A band starts with 5 to 9 images between its ends, and has springs of 1 eV/Å² and the improved tangent. FIRE moves it to 0.3 eV/Å or for 25 steps, and then, with its top image climbing and looser limits for the others, to 0.04 eV/Å or for 80 steps. A band that passes a resting place is split there. A top image that hasn't settled is then moved on its own, by BFGS. A hop is given up if its ends relax to other places, if over 0.12 eV/Å is left on its top image, or if an atom jumps over 2.2 Å between images. In a larger cell BFGS relaxes each form and saddle to 0.01 eV/Å or for 110 steps, with a saddle kept from moving along its unstable mode, or along its band if none is found. It counts as lost there if its fastest atom's distance to one of its 4 nearest neighbours changes by over 0.3 Å. Any band still running 120 minutes into the search is stopped, and so is any relaxation at 180 minutes.", "Fixed settings of the denser bands in PET-MAD: up to 12 hops that still have no saddle, and may decide the easiest path or the barrier that was asked for, get such bands from two starts, and keep the lower. Those have 7 to 35 images between their ends, whatever number the run has set, and springs of 5 eV/Å². FIRE moves them whole for up to 250 steps, and only then do their top images climb, by BFGS. They are given up 220 minutes into the search, and in this potential the search's other two limits on time are 180 minutes longer than usual.", "Fixed settings of DFT's correction of a hop: it takes up to 10 quasi-Newton steps, which start from the potential's force constants and move no atom over 0.2 Å. They end once the next is predicted to change the energy by under 0.02 eV, or 0.06 after the last that is allowed, and that change is added. A saddle whose first forces reach 0.15 eV/Å (rms) is also tested by a step off it, if any step is left. HSE06 takes its own such steps after the semilocal functional's, from that one's geometry and force constants wherever it has settled the cell.", "The remaining notes are on the crystal's structure and ground state.", "The gap in r²SCAN is typically 20 to 30% too narrow, by our tests."], "values": {"barrier_eV": 0.84, "path_crosses_the_crystal": "along a", "hops_calculated_in_DFT": [{"between": "Mg2 and Mg1", "length_Å": 4.05, "direction": "along a", "saddle_above_the_lowest_form_eV": 0.84}, {"between": "Mg3 and Mg3", "length_Å": 4.03, "saddle_above_the_lowest_form_eV": 0.84}, {"between": "Mg2 and Mg3", "length_Å": 4.03, "direction": "along b", "saddle_above_the_lowest_form_eV": 0.86}, {"between": "Mg2 and Mg3", "length_Å": 4.06, "saddle_above_the_lowest_form_eV": 0.88}, {"between": "Mg2 and Mg3", "length_Å": 4.06, "saddle_above_the_lowest_form_eV": 0.92}, {"between": "Mg1 and Mg3", "length_Å": 4.05, "saddle_above_the_lowest_form_eV": 1.0}], "energy_above_the_lowest_form_eV": {"Mg2": 0.0, "Mg3": 0.02, "Mg1": 0.03}, "neighbours_of_the_moving_ion": {"at_the_limiting_saddle": "3 S at 2.32 to 2.57 Å, 2 more S at 2.98 to 3.06 Å and 1 Cd at 3.27 Å", "nearest_other_atom_there": "Mg at 3.26 Å", "nearest_S_there_had_they_not_moved": "2.07 to 2.74 Å", "nearest_S_when_it_is_on_its_lattice_site": "4 at 2.45 Å"}, "size_correction_in_the_barrier_eV": -0.04, "by_the_learned_potential_alone": {"barrier_eV": 0.82, "energies_along_the_limiting_hop_without_size_correction_eV": [0.02, 0.24, 0.71, 0.89, 0.88, 0.87, 0.72, 0.27, 0.0], "limiting_hop_bows_by_Å": 0.7}}, "structure": {"cell": {"a": 8.102, "b": 24.308, "c": 11.464}, "sites": [["Mg", "8a", 0, 0, 0], ["Mg", "8a", 0, 0, 0.4994], ["Mg", "16b", 0.0008, 0.166, 0.4989], ["Cd", "16b", 0.0007, 0.3319, 0.4992], ["S", "16b", 0.0003, 0.2464, 0.3703], ["S", "16b", 0.0077, 0.0814, 0.8751], ["S", "16b", 0.0073, 0.4171, 0.8775]], "relaxed_in": "r²SCAN", "starting_structure": "a calculated one from the Alexandria database"}, "ground_state": {"method": "r²SCAN", "program": "dft", "energy_above_hull_meV_per_atom": 21, "magnetic_order": "none"}, "notes_on_the_results": {"notes": ["As the potential relaxes it, without DFT, the vacancy is lowest at Mg1. It is 0.01 eV higher at Mg2 and 0.01 eV higher at Mg3.", "For comparison, r²SCAN by the DFT code puts the limiting saddle 0.81 eV above the same form of the vacancy, with the same correction for the cell's size, where HSE06 has 0.84. r²SCAN's forces were already small for the vacancy and the saddle, which it left as the potential had relaxed them.", "On the vacancy as the potential had relaxed it, HSE06 found forces of 0.07 eV/Å (rms), and took 1 step, which moved atoms by up to 0.06 Å. On the saddle as the potential had relaxed it, HSE06 found forces of 0.06 eV/Å (rms), and took 1 step, which moved atoms by up to 0.11 Å.", "Of 13 candidate hops, the potential has a finished band for 7. With no correction for the cell's size, it has the limiting hop's top at 0.89 eV. The lowest hop that this calculation left to the potential is one from Mg1 to Mg3, of 4.07 Å, with its top at 0.92 eV. Those with no finished band include one from Mg1 to Mg3, of 5.71 Å, whose roughly relaxed middle lies at 1.46 eV.", "HSE06's barrier was sought only for the easiest path. In the semilocal functional, the easiest path takes 0.81 eV, and joining hops into one network in all three directions takes 0.83 eV, by a calculation that rests partly on structures which only the potential relaxed.", "In the supercell the potential has 0.85 eV for the saddle that limits its own easiest path, and on the same structures, with no atom moved, a second potential, PET-OMat, has 0.72 eV."]}, "run_times": {"this_property": ["HSE06 single point, 15 runs: from 27 s (24 atoms, 9 k-points) to 88 s (71 atoms, 1 k-point, charged cell) on 16 vCPUs (AMD EPYC), summing to 18 min.", "r²SCAN single point, 14 runs: from 12 s (24 atoms, 9 k-points) to 36 s (71 atoms, 1 k-point, charged cell) on 4 vCPUs (AMD EPYC), summing to 6.2 min.", "The learned potential PET-MAD, relaxations and nudged elastic bands for a vacancy's hops, then single points of the smaller cell in PET-OMat (71 atoms, at least 7 paths, minima and saddles relaxed again with 287 atoms): 3.5 min on 16 vCPUs (Intel Xeon).", "The learned potential PET-MAD, finite-difference Hessian to precondition DFT's steps, 9 runs (71 atoms): 42 to 81 s each on 4 vCPUs, summing to 7.2 min.", "Together these used 6.7 vCPU-hours."]}}